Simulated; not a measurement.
{"formula": "CsVF3", "space_group": "Pm-3m", "property": "altermagnetism and spin splitting", "method": {"name": "r²SCAN+U (U = 1 eV on V)", "program": "dft", "known_error": "Its classing of a given order agreed with a second analysis for all 137 antiferromagnets in our tests, so it is as sure as the calculated order and structure."}, "notes": ["In the calculated order, spins are opposed in all of the V–V pairs at 4.28 Å and in none at 6.06 Å. The real crystal's pattern can be another.", "The remaining notes are on the crystal's structure and ground state.", "In our tests on five chlorides and bromides, the gap in r²SCAN with a U was up to 1.5 eV too narrow. We have tested no fluoride, whose gap may be several eV too narrow.", "r²SCAN+U can choose the wrong magnetic order, or give one to a crystal that really has none."], "caution": "The crystal's structure or ground state is in some doubt; see the notes after the results.", "values": {"is_altermagnet": false, "largest_spin_moment_within_a_sphere_μB": 2.32}, "structure": {"cell": {"a": 4.282}, "sites": [["Cs", "1a", 0, 0, 0], ["V", "1b", 0.5, 0.5, 0.5], ["F", "3c", 0, 0.5, 0.5]], "relaxed_in": "r²SCAN+U (U = 1 eV on V)", "starting_structure": "a calculated one from the Alexandria database"}, "ground_state": {"method": "r²SCAN+U", "program": "dft", "energy_above_hull_meV_per_atom": 11, "magnetic_order": "antiferromagnetic"}, "notes_on_the_results": {"notes": ["It isn't an altermagnet, since a translation takes one spin's atoms to the other's, which makes the two spins' bands the same at every k-point. None of the orders that were searched is one.", "The remaining notes are on the crystal's structure and ground state.", "The crystal lies 11 meV per atom above another structure of this formula, one built by analogy with a form of CsMnF₃, in space group P6_3/mmc.", "The lowest calculated mixture of competing phases rests on the fitted energy of V, with which that metal's compounds are usually off by 0.1 eV for each of its atoms, and seldom by over 0.3. Alloys and other metal-rich compounds of V are left out in r²SCAN+U, and one of them might lower the mixture."]}}